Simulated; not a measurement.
{"formula": "ZrGe2", "space_group": "Fddd", "property": "optical response and colour of a metal", "method": {"name": "r²SCAN", "program": "dft", "known_error": "In our tests on 21 metals, its reflectance near 633 nm missed the measured one by 4 percentage points in the median, but by 19 to 28 in copper, TiN and AuAl₂, and in an earlier test by 38 in VN."}, "notes": ["The spectrum is that of independent particles, without local fields or spin–orbit coupling. The free electrons' damping isn't calculated, but taken as 0.1 eV. The transitions between bands are smeared by 0.1 eV, and their lifetimes, which would smooth peaks and dips, are left out.", "A reflectance is a flat surface's at normal incidence, and the colour is that of its mirror reflection in daylight. They and ε are means over polarisations. The film is free-standing and has that mean ε, and the sunlight is AM1.5G. The sphere is far smaller than the wavelength, and a value for a range is a mean over photon energy.", "The lowest plasmon is taken as the first energy at which ε₁ rises through zero with an ε₂ under 2, or under 5 if that zero is sharp. The strongest peak of energy loss can lie far higher. Over 8 eV ε₁ often grazes zero, so the plasmon can be many eV wide, and another zero could have counted. Its energy hasn't been tested against measurement."], "structure": {"origin_choice": 2, "cell": {"a": 5.27, "b": 8.995, "c": 9.16}, "sites": [["Zr", "8a", 0.125, 0.125, 0.125], ["Ge", "16f", 0.125, 0.4642, 0.125]], "relaxed_in": "r²SCAN", "starting_structure": "a calculated one from the Alexandria database"}, "values": {"unscreened_plasma_energy_of_free_electrons_eV": 5.47, "least_unscreened_plasma_energy_over_polarisations_eV": 5.26, "polarisation_of_plasmon_and_onset": "none, as they are those of the mean ε", "lowest_plasmon_eV": 17.91, "interband_onset_eV": null, "reflectance_percent": {"450 nm": 56, "550 nm": 54, "633 nm": 55, "650 nm": 55}, "permittivity_at_633_nm": {"ε1": 2.7, "ε2": 24}, "interband_ε2": {"0.5 eV": 34, "0.75 eV": 40, "1 eV": 33, "1.25 eV": 27, "1.5 eV": 28, "2 eV": 24, "3 eV": 20, "5 eV": 12}, "colour_CIELAB": {"L*": 79, "a*": 1, "b*": -1, "C*": 2}, "sunlight_absorbed_by_an_opaque_piece_percent": 40, "daylight_through_a_10_nm_film_percent": 19, "width_of_hyperbolic_range_eV": 0.0, "absorption_of_a_small_sphere_in_water_um2_per_um3": {"400 to 700 nm": 11, "700 to 1350 nm": 4.9}, "mean_interband_ε2_from_800_to_2500_nm": 32}, "ground_state": {"method": "r²SCAN", "program": "dft", "energy_above_hull_meV_per_atom": 90, "magnetic_order": "none"}, "notes_on_the_results": {"notes": ["The free electrons' plasma energy is 5.47 eV (5.7 along a, 5.4 along b and 5.3 along c). The mean ε₁ first rises through zero at 1.29 eV, but with an ε₂ of 28 that is too damped to count as a plasmon. The lowest zero that is sharp, or has little loss, is the plasmon at 17.91 eV.", "Up to 8 eV, the mean ε₂ of the transitions between bands has a local peak of 40 at 0.8 eV. It is already over 1 at 0.3 eV, the lowest energy that is looked at, so no onset is given. A clear window, in which it stays under 1 just above the plasmon, is looked for only where the plasmon lies under 5 eV.", "At 633 nm, by axis, ε is 2.0 + 23i along a, −0.65 + 26i along b and 6.8 + 23i along c. Depending on the polarisation, it reflects 54% along a, 58% along b and 52% along c, a contrast of 6 points.", "The absorption of a small sphere of it in water has no strong, clear peak between 0.5 and 5 eV, but rises to 42 μm² per μm³ by 5 eV. The sphere's plasmon needs ε₁ near −3.5 and a small ε₂.", "From 1.56 eV to 3.47 eV, ε₁ is negative for one polarisation and positive for another, and that is the widest of several such stretches. But to count as hyperbolic it has to be larger in size than ε₂ in both, and no such range is 0.05 eV wide. Within that stretch it comes nearest at 3.04 eV, where ε is −0.61 + 20i along a, −5.3 + 15i along b and 5.2 + 24i along c.", "The remaining notes are on the crystal's structure and ground state.", "The crystal lies 90 meV per atom above another structure of this formula, a measured one (COD 2310672) in space group Cmcm."]}, "run_times": {"this_property": ["r²SCAN single point with independent-particle optics (6 atoms, 576 k-points, 43 empty bands): 10 min on 4 vCPUs (AMD EPYC)."]}}